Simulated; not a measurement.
{"formula": "FeP4", "space_group": "P2_1/c", "property": "relaxed structure and ground state", "method": {"name": "MS2", "program": "VASP 6.6.1", "in_general": "The crystal is relaxed with density functional theory in VASP, a plane-wave PAW code, using MS2, a meta-GGA functional, with spin. DFT starts from a learned potential's guess (PET-MAD or PET-OMat) where that lies near the starting structure, and from the starting structure too where the guess goes far. A few collinear magnetic orders are tried wherever a moment survives, and the relaxation keeps the starting symmetry unless such an order lowers it. All this is at 0 K, for perfectly ordered crystals, without zero-point energy, spin–orbit coupling, a Hubbard U or long-range dispersion forces. VASP gives the energies, forces and stresses, and our own optimiser moves the atoms and the cell, with the stress corrected for the finite cutoff. In our tests, runs on one structure settled in states up to 0.17 eV per atom apart, and volumes were up to 8% too small."}, "structure": {"cell": {"a": 4.625, "b": 13.626, "c": 6.987, "beta": 101.42}, "sites": [["Fe", "2a", 0, 0, 0], ["Fe", "4e", 0.1404, 0.1696, 0.3815], ["P", "4e", 0.0769, 0.7259, 0.865], ["P", "4e", 0.1997, 0.5535, 0.25], ["P", "4e", 0.2651, 0.614, 0.6974], ["P", "4e", 0.3485, 0.1071, 0.1461], ["P", "4e", 0.3721, 0.0551, 0.572], ["P", "4e", 0.4948, 0.2182, 0.9682]], "relaxed_in": "MS2", "starting_structure": "a calculated one from the Materials Project", "before_relaxation": {"space_group": "P2_1/c", "cell": {"a": 4.608, "b": 13.618, "c": 6.985, "beta": 101.53}, "sites": [["Fe", "2a", 0, 0, 0], ["Fe", "4e", 0.1422, 0.1695, 0.3813], ["P", "4e", 0.0733, 0.7249, 0.8643], ["P", "4e", 0.1967, 0.5535, 0.2505], ["P", "4e", 0.264, 0.613, 0.6954], ["P", "4e", 0.3458, 0.1073, 0.1465], ["P", "4e", 0.3687, 0.0559, 0.5707], ["P", "4e", 0.4926, 0.2193, 0.9687]]}}, "values": {"volume_Å3_per_atom": 14.39, "density_g_per_cm3": 4.15, "formation_energy_eV_per_atom": -0.42, "band_gap_eV": 1.59, "least_direct_gap_eV": 1.62, "magnetic_order": "none"}, "notes_on_the_results": {"notes": ["Relaxed FeP₄: space group P2_1/c, 30 atoms in the primitive cell, 14.39 Å³ per atom, 4.15 g/cm³", "Neighbours: Fe1 and Fe2 have 6 P at 2.19 to 2.33 Å [FeP₆ octahedron, angles 79 to 101°]. P1, P2 and P4 have 2 P at 2.15 to 2.23 Å and 2 Fe at 2.23 to 2.33 Å. P3, P5 and P6 have 3 P at 2.15 to 2.27 Å and 1 Fe at 2.19 to 2.27 Å. The shortest Fe–Fe distance is 3.49 Å.", "Formation energy: −0.420 eV per atom, from ferromagnetic bcc Fe (space group Im-3m) and black P (space group Cmce; measured enthalpies usually start from red P or else from white P, which lies higher).", "Magnetism: no moments survive from a start with parallel spins.", "Band gap (MS2): 1.59 eV, indirect, from the zone-boundary point k = (0.5, 0, 0) to a point near k = (0.21, 0, −0.3). The least direct gap is 1.62 eV, at a point near k = (0.24, 0, −0.35). Here k is in the reciprocal axes of the conventional cell."]}, "run_times": {"this_calculation": ["The learned potential PET-OMat, first guess at the structure, which DFT may not use (30 atoms): 12 s on 4 vCPUs (AMD EPYC).", "VASP, MS2 single point, 2 runs (30 atoms): 8.2 min (12 k-points, spin-polarised, light settings) and 15 min (56 k-points) on 16 vCPUs (AMD EPYC).", "The learned potential PET-OMat, finite-difference Hessian to precondition DFT's relaxation (30 atoms): 15 s on 4 vCPUs (Intel Xeon).", "VASP, MS2 relaxation (30 atoms, 12 k-points, 4 steps): 27 min on 16 vCPUs (AMD EPYC).", "VASP, MS2 single point with band energies (30 atoms, 20 k-points, bands at 131 k-points): 57 min on 16 vCPUs (AMD EPYC).", "Together these used 29 vCPU-hours."]}}